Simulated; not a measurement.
{"title": "F• breaking the Si–Si back bond of (*Si)₂(*SiF)SiF, on Si(100)-(2×1), with one F on each dimer atom (strained by +2%)", "sort": "a radical's attack on a back bond", "process": "chemical etching, by neutral molecules or atoms in a vacuum, with no ions, light or solvent", "equation": "(*Si)₂(*SiF)SiF + F(g) → (*Si)(*SiF)SiF₂ + *Si•", "notation": "A star marks an atom that is bound to the rest of the solid, a dot a dangling bond, and (g) one molecule or atom in the gas.", "surface": "Si(100)-(2×1), with one F on each dimer atom. The slab was stretched by 2% along both directions of its plane, and its held atoms kept their heights.", "molecules": ["F, fluorine atom"], "series": [{"series": "A radical breaks one of a surface atom's bonds (the etchant: F; the surface: Si(100)-(2×1), with one F on each dimer atom; the site: 1; the atom's end groups: F; the atom's bonds to the solid: 3; the atom that the radical attacks: the reacting one; the strain, in %: 2; the kind of bond: one to the solid)", "what_changes": "the bond", "here": "to *Si (a back bond)"}, {"series": "A radical breaks one of a surface atom's bonds (the etchant: F; the surface: Si(100)-(2×1), with one F on each dimer atom; the site: 1; the bond: to *Si (a back bond); the atom's end groups: F; the atom's bonds to the solid: 3; the atom that the radical attacks: the reacting one)", "what_changes": "the strain, in %", "here": "2"}, {"series": "A radical breaks one of a surface atom's bonds (the etchant: X; the surface: Si(100)-(2×1), with one X on each dimer atom; the site: 1; the bond: to *Si (a back bond); the atom's end groups: X; the atom's bonds to the solid: 3; the atom that the radical attacks: the reacting one; the strain, in %: 2)", "what_changes": "the halogen X", "here": "F"}], "method": {"slab": "The slab was cut from the bulk crystal, with 7 atomic layers and an H-capped back. The lowest 2 layers and their H are held. For this record DFT relaxed all but the 32 held atoms of the slab's 80 (Si₅₆H₁₆F₈), in a periodic cell of 11.09 by 11.09 Å at 90° (1.23 nm²) that is 25 Å high. The cell's sides and the held atoms' places were set beforehand, with our DFT code, another plane-wave PAW code.", "dft": "Plane-wave PAW DFT in VASP 6.6.1, with a cutoff of 500 eV, a 2×2 mesh of k-points shifted from Γ by 0.5 and 0.5 of a step, Gaussian smearing of 0.01 eV and a dipole correction. Each gas is one molecule in a box, at the same cutoff. The PAW datasets are VASP's F_GW_new, H_GW and Si, whose projectors are applied in real space on slabs. Structures were converged on r²SCAN+rVV10's own forces, to 0.03 eV/Å unless a doubt says otherwise, by our optimiser, in which a learned potential only chooses the next point. Each energy is then a single point from a fresh start, with its total moment held at a whole number. Where a closed shell on a slab had orbitals that polarise easily, or a narrow gap, a start with opposed moments was tried too, and a triplet if that won, if the gap was narrow or, in r²SCAN+rVV10, if one atom had filled and empty levels close together. A molecule with a small gap was tried at other total moments. Other methods began from r²SCAN+rVV10's moments, and on a slab kept an open shell's total. The lowest state is given, and that search can miss a lower one. The values in HSE06-D3(BJ), rev-vdW-DF2 and RPBE are such single points on r²SCAN+rVV10's structures, and not those methods' own minima or saddles. RPBE has no dispersion term, so can put a state that dispersion binds, as it does a large adsorbed molecule, far too high. Short launches in RPBE start each run, seed its spins, and print the charges of r²SCAN+rVV10's orbitals, which they then hold still. Their energies and forces, of which VASP can warn, aren't used. HSE06's exact exchange is on VASP's coarser grid (PRECFOCK = Fast), which by an estimate puts about 1% of such cases off by 0.02 to 0.05 eV, or over 10% of a small value.", "search": "Paths were searched with the potential PET-MAD (PET-MAD-S 1.6, learned from r²SCAN without spin), with D3(BJ) added. From 2 choices of reacting atoms it relaxed 102 poses with the bonds half made, tried to climb from 10 of them to saddles, and drove the bonds from 26 other starts, and found 26 paths, repeats included. The lowest paths, if any, were then tried in DFT. A lower path, or another reaction altogether, may exist. Any barrier between the gas and the path's start wasn't searched for in DFT. Beside those counts, a second search from 26 new starts, with another learned potential, offered DFT no further path. Paths that begin after some other reaction were refused. The lowest product was also sought by a second search, from new starts. Products with no other broken bond were also sought from every side of the bond. The searches for paths gave DFT none of this step. In a further try DFT led the etchant to the bond along 5 open lines, which PET-MAD had helped to choose. On a line, one of the etchant's atoms was held near points 0.2 Å apart while the rest relaxed roughly, and was then let go. Saddles were sought freely from the humps of any line that ended as asked. Of 5 starts, 1 gave the step's new bonds with no other change, and 3 took the etchant to another atom or bond. DFT then repeated 1 refused start, from this try or the earlier searches, with the same step at any atom that is equivalent by symmetry now counting. The path that is given came from that try. The etchant bound at such an equivalent atom, and the structures up to there were moved to the named one by that symmetry.", "clusters": "A value “on a cluster” is the slab's in HSE06-D3(BJ), plus the named method's less HSE06-D3(BJ)'s on H15F2Si9, which is cut from each structure around the reacting atoms, with H on its 15 cut bonds. A gas is its own cluster. Those runs are PySCF's, all-electron and scalar-relativistic (X2C), with density fitting and no counterpoise correction. The functionals are in x2c-TZVPPall with added diffuse functions, and the VV10 and rVV10 terms are evaluated on densities that were converged without them. Whatever the cluster leaves out, such as most of a molecule's binding by dispersion, stays the hybrid's. As a test of the cut, the change from r²SCAN+rVV10 to HSE06-D3(BJ) in the reaction energy differs by 0.01 eV between cluster and slab, or 0% of that value. In six steps of deposition, ωB97M-V's values on a cluster lay a mean 0.07 eV (6%) from its values on the whole slab in our DFT code, mostly binding more, and 0.19 eV (25%) for one adsorption.", "zero_point_terms": "They are harmonic, from the vibrations of 9 atoms at and around the reacting bonds, with all the others held. DFT's are from central differences of 0.03 Å, which soften the turning of an X–H, so that a free H₂'s or HF's reads up to about 200i cm⁻¹. "}, "known_errors": ["For five abstractions of H from silanes and germane by H or Br atoms in the gas, whose measured activation energies are 0.03 to 0.22 eV, r²SCAN+rVV10 and HSE06-D3(BJ) gave no barrier, and CCSD(T) on r²SCAN+rVV10's paths was 67% too low, so all missed our mark. The highest step of one atom's removal didn't predict the measured activation energies of eight whole etches of Si and SiO₂, and missed our mark. Three of those, all by halogens or their atoms, had a stage for which no path to a stable product was found, and the other five were off by 0.8 eV on average (about 80%). These checks, and any counts of repeated searches, are from calculations in our DFT code, another code. The quickest 26 of 28 steps that were searched afresh in both codes had the same sort of outcome, though in one a search found only a part of the path. Their r²SCAN+rVV10 barriers and other energies differed by a mean 0.018 eV (under 2%), and by at most 0.05 eV but for two reaction energies (0.13 and 0.28 eV), whose searches probably found different products. The other 2 weren't compared.", "In a random 44 steps with a whole barrier, a harder search from another seed moved that by a mean 0.04 eV (3%), and lowered no highest saddle by over 0.05 eV, but in two it found only a barrier 0.3 or 0.5 eV (5 or 48%) higher. Of eight with a partial or stray path, it lowered one by 1.05 eV (75% of those barriers' mean). Of 11 with no barrier, it gave a saddle in one. ", "Energies are electronic ones, extrapolated to no smearing, with no zero-point, thermal or entropy terms and no spin–orbit coupling. They hold for this slab and coverage, and the slab's size wasn't varied for this case."], "doubts": ["Semilocal DFT spreads an unpaired electron too widely, which usually lowers a radical's barriers, and can remove them."], "reacting_bonds": {"mechanism_searched": "The radical binds to the reacting Si atom, and the bond parts. An attack on the bond's other atom is another step.", "site_and_mechanism": "directly", "bonds_to_form": ["Si49–F81"], "bonds_to_break": ["Si49–Si48"]}, "outcome": "No barrier was found along this path. DFT followed it to the reacted state. It starts 0.16 eV below the reactants apart, with the gas's nearest atom 3.1 Å from one of the surface's. The etchant was led along one line towards an equivalent of the atom that took it, and was let go once it had come close to an atom of the surface. From any point to a later one the energy rose by no more than 0.01 eV. A free etchant may well be drawn to another atom first.", "values": [{"quantity": "barrier from the path's start to its end", "definition": "No saddle was found, in r²SCAN+rVV10. The other methods didn't test that.", "eV": {"r²SCAN+rVV10": 0.0}}, {"quantity": "reaction energy", "definition": "The energy of the path's end less that of the reactants apart. It's negative where the step releases energy. The product is the minimum in which this path ends, and may not be the lowest.", "eV": {"r²SCAN+rVV10": -3.75, "HSE06-D3(BJ)": -3.51, "rev-vdW-DF2": -3.84, "RPBE": -3.36, "ωB97M-V on a cluster": -3.64}, "agreement": "The slab's 3 methods with dispersion agree on the sign, and span 0.33 eV, or 9% of r²SCAN+rVV10's value. RPBE, without dispersion, has the same sign as r²SCAN+rVV10.", "zero_point_term_to_add_eV": {"r²SCAN+rVV10": 0.06}}], "notes": ["A separate search over sites and conformers found no product of this equation alone that lies more than 0.05 eV below this path's."], "states": {"about": "All of these are r²SCAN+rVV10's, unless a key names another method. An atom's number is its place in the cell, and a bonded neighbour is any atom within about 1.3 times the sum of the covalent radii, which at a saddle can be a mere contact. Energies count from the surface before the step, with any arriving gas far away. An atom's moment is that within its Voronoi cell. A slab's gap and edges are those of the whole thin slab at its k-points, surface states and underside included, so they aren't the material's own. Those points omit Γ, so they can overstate even the slab's gap, and serve only to compare states. The dipole is the whole cell's, and is positive where its positive end is on top. Bader's charges are left out where their basins were doubtful, and on a slab with covalent bonds between like atoms, where their signs can mislead. Hirshfeld's are on another scale, and are usually several times smaller. ", "in_order": [{"state": "the surface before the step", "is": "a minimum", "lengths_Å": {"Si49–Si48": 2.37}, "bonded_neighbours_Å": {"Si48": "Si36 2.37, Si49 2.37, Si56 2.37, Si33 2.39", "Si49": "F73 1.60, Si48 2.37, Si41 2.37, Si52 2.43"}, "hirshfeld_charges_e": {"Si48": -0.01, "Si49": 0.19}, "gap_eV": {"r²SCAN+rVV10": 1.39, "HSE06-D3(BJ)": 1.84}, "band_edges_from_the_vacuum_eV": {"r²SCAN+rVV10": {"highest_filled": -6.9, "lowest_empty": -5.51}, "HSE06-D3(BJ)": {"highest_filled": -7.25, "lowest_empty": -5.41}}, "dipole_e_Å": -1.02}, {"state": "the arriving gas", "is": "an atom of F", "bonded_neighbours_Å": {"F81": "none"}, "hirshfeld_charges_e": {"F81": 0.0}, "moments_muB": {"molecule": 1.0, "F81": 1.0}}, {"state": "the path's start", "is": "no minimum, but the outer end of the line along which the etchant was led", "energy_eV": -0.16, "lengths_Å": {"Si49–F81": 4.39, "Si49–Si48": 2.38}}, {"state": "the path's end", "is": "a minimum", "energy_eV": -3.75, "lengths_Å": {"Si49–F81": 1.6, "Si49–Si48": 3.42}, "bonded_neighbours_Å": {"Si48": "Si36 2.33, Si56 2.34, Si33 2.36", "Si49": "F73 1.60, F81 1.60, Si41 2.39, Si52 2.40", "F81": "Si49 1.60"}, "hirshfeld_charges_e": {"Si48": 0.02, "Si49": 0.32, "F81": -0.17}, "moments_muB": {"cell": 1.0, "Si48": 0.57}, "gap_eV": {"r²SCAN+rVV10": 0.85, "HSE06-D3(BJ)": 1.2}, "dipole_e_Å": -1.05}]}, "structures": {"about": "Positions in Å of the reacting groups and the atoms that hold them, with the vacuum along +z. The minima and saddles are r²SCAN+rVV10's. The slab is periodic in its plane, so two bonded atoms may be printed a cell apart.", "the path's start": "Si33 0.00 5.55 12.40; Si36 2.77 2.77 12.16; Si41 4.22 6.87 13.64; Si48 1.45 4.09 13.62; Si49 3.29 5.02 14.81; Si52 5.02 3.29 14.80; Si56 0.53 2.25 14.80; F73 2.86 5.40 16.31; F81 5.52 5.00 18.60", "the path's end": "Si33 -0.04 5.56 12.37; Si36 2.78 2.79 12.17; Si41 4.25 6.86 13.70; Si48 1.31 4.00 13.52; Si49 3.92 5.19 15.38; Si52 5.15 3.18 14.87; Si56 0.49 2.23 14.81; F73 2.48 5.05 16.05; F81 4.85 5.69 16.59"}, "run_times": ["search for the step's paths with the learned potential PET-MAD and D3(BJ), 2 runs (81 atoms): 961 to 1,624 s each on 16 vCPUs (AMD EPYC, Intel Xeon).", "starts for a second search with the learned potential PET-MAD and D3(BJ), 2 runs (81 atoms): 61 to 104 s each on 8 vCPUs (AMD EPYC, Intel Xeon).", "searches for saddles and their ends with a learned potential, and not DFT, 2 runs (81 atoms): 43 to 49 s each on one shared H100.", "search for the lowest product with the learned potential PET-MAD and D3(BJ) (81 atoms): 235 s on 16 vCPUs (AMD EPYC).", "single points of a molecule or a capped cluster in HSE06-D3(BJ), ωB97M-V, r²SCAN+rVV10, in a triple-zeta basis, in PySCF, 4 runs (25 to 29 atoms): 238 to 909 s each on 16 vCPUs (AMD EPYC, Intel Xeon).", "single points of a molecule or a capped cluster in HSE06-D3(BJ), ωB97M-V, r²SCAN+rVV10, in a triple-zeta basis, in PySCF (1 atoms): 9 s on 8 vCPUs (Intel Xeon).", "search for open lines to the bond with the learned potential PET-MAD and D3(BJ) (81 atoms): 864 s on 16 vCPUs (AMD EPYC).", "first guesses at the step's saddles with the learned potential PET-MAD and D3(BJ) (81 atoms): 120 s on 16 vCPUs (AMD EPYC).", "relaxations with a learned potential, and not DFT (81 atoms): 32 s on one shared H100.", "checks of the proposed structures with the learned potential PET-MAD and D3(BJ) (81 atoms): 16 s on 8 vCPUs (AMD EPYC).", "search for an intact product with the learned potential PET-MAD and D3(BJ) (81 atoms): 161 s on 16 vCPUs (Intel Xeon)."]}